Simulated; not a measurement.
{"formula": "Pd6AgZn", "space_group": "C2/m", "property": "plasma frequency and Fermi velocity", "method": {"name": "r²SCAN", "program": "The DFT code and BoltzTraP2 26.3.1", "known_error": "In our tests on 28 metals, its plasma frequencies missed the measured ones by 13% in the median and were mostly too high, most of all in the magnets Fe and FeSn, at 1.7 and 2.6 times the measured."}, "notes": ["The sums over the Fermi surface are at 300 K, without spin–orbit coupling. The plasma frequency is Drude's, unscreened. All electrons are taken to have one mean free path λ, which isn't calculated. Correlations that make electrons heavier are left out."], "caution": "Some of these results are doubtful; see the notes after them.", "structure": {"cell": {"a": 8.88, "b": 3.882, "c": 7.727, "beta": 115.77}, "sites": [["Pd", "4i", 0.248, 0, 0.8694], ["Pd", "4i", 0.249, 0, 0.3782], ["Pd", "4i", 0.4985, 0, 0.2596], ["Ag", "2a", 0, 0, 0], ["Zn", "2c", 0, 0, 0.5]], "relaxed_in": "r²SCAN", "starting_structure": "a calculated one from the Alexandria database"}, "values": {"plasma_frequency_eV": 4.51, "rms_fermi_velocity_1e5_m_per_s": 3.69, "resistivity_times_mean_free_path_1e-16_ohm_m2": 12.2, "lowest_plasma_frequency_eV": 3.83, "highest_plasma_frequency_eV": 4.87, "resistivity_times_mean_free_path_along_best_axis_1e-16_ohm_m2": 10.3, "resistivity_times_mean_free_path_along_worst_axis_1e-16_ohm_m2": 17.3}, "ground_state": {"method": "r²SCAN", "program": "dft", "energy_above_hull_meV_per_atom": 13, "magnetic_order": "none"}, "notes_on_the_results": {"notes": ["The plasma frequency is 4.87 eV along b, 4.77 along c and 3.83 normal to the bc plane, with a root mean square of 4.51. On their own k-mesh, these sums have 0.86 states per eV and atom at the Fermi level.", "The resistivity times λ is 10.3 × 10⁻¹⁶ Ω m² along b, 10.9 at 2° from c and 17.3 at 2° from the normal to the bc plane, with a harmonic mean of 12.2.", "A check of the slopes at some points suggests that the interpolation makes the plasma frequency about 3% too low."]}, "run_times": {"this_property": ["r²SCAN single point with band energies, 22 runs (8 atoms, 400 k-points): from 11 s (bands at 518 k-points) to 24 s (bands at 1,092 k-points) on 16 vCPUs (AMD EPYC), summing to 6.3 min.", "BoltzTraP2, band interpolation and Boltzmann transport, 3 runs (8 atoms): from 13 s (7 bands, 163 irreducible k-points) to 35 s (8 bands, 1,363 irreducible k-points) on 4 vCPUs (Intel Xeon), summing to 62 s.", "BoltzTraP2, band interpolation and Boltzmann transport, 2 runs (8 atoms, 8 bands): 50 s (3,701 irreducible k-points) and 6.2 min (10,918 irreducible k-points) on 32 vCPUs (AMD EPYC).", "Together these used 5.5 vCPU-hours."]}}